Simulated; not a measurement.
{"step": "MoNCl4* → MoNCl3* + Cl*", "face": "β-Mo₂N(001)", "about": "Part of a network of reactions for the thermal atomic layer deposition of Mo2N on itself. The slab was cut from the crystal at rev-vdW-DF2's lattice (a = 4.244, c = 7.987 Å), and is 10.3 Å thick, with its lowest 67% of atoms held and Mo and N outermost. In rev-vdW-DF2 it had the lowest surface energy of 12 endings with the film's own formula, of 8 low-index faces that aren't polar, each in its smallest cell. In rev-vdW-DF2's tests of this slab with Cl, CO and an adatom, a finer k-mesh than the energies' moved an energy of adsorption by up to 0.03 eV (1.3%), a wider cell (where the site was the same) by 0.01 eV (0.4%), and more held layers by 0.01 eV (0.6%), where the percentages are of those energies' mean size. In rev-vdW-DF2 3.5% of the bulk crystal's phonon modes are imaginary, down to 125i cm⁻¹, so it may distort, though this slab didn't. By that functional's static energies this ending would take up more N wherever the film is stable, so a lone fragment here binds to a face that would probably be partly covered. Vibrations are taken on a rigid slab, so by the reduced mass the stretch of a bond to one of its N, other than H's, can be a quarter or more too low. The film is taken to be this form of the crystal, though it may grow in another, or be amorphous.", "method": "Plane-wave PAW DFT in our DFT code. rev-vdW-DF2 made the structures and vibrations, from starts that learned potentials proposed, and r²SCAN+rVV10, optB88-vdW and RPBE are single points on those structures. optB88-vdW is close kin to rev-vdW-DF2, so their agreement shows little, and RPBE has no dispersion, so it binds large fragments too weakly. A star marks what is adsorbed. Each fragment is alone in its cell on a clean face, where a film that grows is crowded and rough. Energies are electronic, with no zero-point energy unless they say so. The slab is Mo72N36, with its lowest 72 atoms held, in a cell of 1.08 nm² by 25 Å, with a dipole correction. Its k-mesh is 2×2 shifted for structures and 3×3 shifted for energies, which are extrapolated from a Gaussian smearing of 0.2 eV. Each energy had a search for lower electronic states. rev-vdW-DF2's also tested for a magnet, and the other methods have spin only where it found one. Wavenumbers are with the slab held still, so by the reduced mass the stretch of a bond to one of its atoms is too low, by up to about half where that atom is much the lighter. Reactants and products are each at their lowest found, and apart, from runs that aren't among those timed here. Atoms count as bonded within 1.22 times the sum of their covalent radii plus 0.1 Å, and hollows of different stacking aren't told apart.", "search": "The learned potential PET-MAD began 18 scans and 40 guesses with the bonds half made, and refined the lowest, which it also tried at 24 other places. Another learned potential climbed from 32 copies of the lowest tops. DFT tried 4 of the lowest paths, and a lower one may exist. Moves between sites and conformers are taken to be faster than the step. One calculator jumped between all these structures, which is the likely cause of any warning on its trajectory's energy.", "known_errors": ["Against 15 barriers of small molecules on Ru, Rh, Ir and NiAl, derived from measurements (three are those of functionals that match molecular beams, one of them RPBE), the mean absolute error was 0.41 eV (46% of the mean size) in rev-vdW-DF2, 0.50 (55%) in r²SCAN+rVV10, 0.35 (39%) in optB88-vdW and 0.16 (18%) in RPBE. On average rev-vdW-DF2 put the 7 from the gas 0.56 eV (77%) too low, the 5 splittings on the surface 0.29 eV (31%) too low and the 3 recombinations 0.28 eV (22%) too high. In rev-vdW-DF2, 29 differences between them of over 0.2 eV (0.87 on average) were 58% off, and 86% had the right sign. So rev-vdW-DF2 missed our pass mark (0.2 eV and 25%, with differences under 50% off and 85% right in sign). RPBE met it. Trends between faces are barely tested. No measured case had a halogen, a precursor or a large ligand, or was on Mo or a silicide.", "In all 26 whole reactions that were checked against tabulated enthalpies (of metal halides, carbonyls and RuO₄), all four methods put the way from the gaseous precursor to the film too far uphill, by a mean 1.6 to 1.9 eV a molecule (47% to 57% of the mean size). Their spread doesn't show this error, and how it's shared among the steps is unknown.", "A random 162 steps were searched again on PET-MAD alone, about three times as hard and from another seed. In rev-vdW-DF2 its top was over 0.1 eV lower (about 14% of a typical barrier) in 24, and that much higher in 11. Only 10 of the lower ones were converged saddles that lead to the products, and those were at most 0.5 eV lower.", "As a test of the program alone, VASP made r²SCAN+rVV10 single points on the same structures for 1099 steps of smaller fragments without spin. Its barriers differed from our DFT code's by a mean 0.004 eV (0.6% of their mean size), and by at most 0.03."], "outcome": "The top is a saddle that was converged on DFT's forces, with a negative curvature along its mode. DFT relaxations from its two sides gave the structures before and after it. Those could stop at 0.05 eV/Å, so either may be a shelf and no true minimum.", "top_above_the_reactants_eV": {"r²SCAN+rVV10": 0.73, "optB88-vdW": 0.68, "RPBE": 1.19}, "reaction_energy_eV": {"rev-vdW-DF2": -1.13, "r²SCAN+rVV10": -1.23, "optB88-vdW": -1.09, "RPBE": -0.88, "range": "0.35 eV, 32% of their mean size (0.14 eV without RPBE)", "signs": "agree"}, "rates": {"about": "By transition-state theory, at kT/h over the highest in free energy of the top and the two sides, with no tunnelling, diffusion or count of equivalent paths. Where two fragments meet, a constant is per site, and is to be multiplied by both coverages. The adsorbate's atoms vibrate harmonically on a rigid slab, with imaginary modes and those under 50 cm⁻¹ raised to that, which understates the entropy of what is loosely bound.", "°C": [200, 300, 400], "forward": {"rev-vdW-DF2_zero_point_change_to_the_top_eV": -0.01, "rev-vdW-DF2_prefactor_over_the_top_at_300_°C_per_s": "1.9e+12", "log10_rate_constant_per_s": {"rev-vdW-DF2": [5.7, 6.9, 7.7], "r²SCAN+rVV10": [4.6, 6.0, 6.9], "optB88-vdW": [5.2, 6.4, 7.3], "RPBE": [-0.2, 2.0, 3.5], "range": [5.9, 4.9, 4.2], "range_without_RPBE": [1.1, 0.9, 0.8]}}, "backward": {"rev-vdW-DF2_zero_point_change_to_the_top_eV": -0.01, "rev-vdW-DF2_prefactor_over_the_top_at_300_°C_per_s": "4.3e+12", "log10_rate_constant_per_s": {"rev-vdW-DF2": [-6.1, -2.8, -0.5], "r²SCAN+rVV10": [-8.2, -4.6, -2.0], "optB88-vdW": [-6.1, -2.9, -0.5], "RPBE": [-9.3, -5.5, -2.8], "range": [3.2, 2.7, 2.3], "range_without_RPBE": [2.1, 1.8, 1.5]}}}, "in_rev-vdW-DF2": {"apart": {"MoNCl4*": "Mo to 4 Mo; Cl to 1 Mo (×3); N to 1 Mo", "MoNCl3*": "Mo to 4 Mo; Cl to 1 Mo (×3); N to 1 Mo", "Cl*": "Cl to 2 Mo"}, "along_the_path": {"before": {"eV_against_the_top_on_the_structures_mesh": -0.43, "parting_Mo1–Cl5_Å": 2.51, "bonded": "Mo to 4 Mo; Cl to 1 Mo (×4); N to 5 Mo"}, "top": {"eV_against_the_top_on_the_structures_mesh": 0.0, "parting_Mo1–Cl5_Å": 3.26, "bonded": "Mo to 4 Mo; Cl to 1 Mo (×4); N to 5 Mo"}, "after": {"eV_against_the_top_on_the_structures_mesh": -0.25, "parting_Mo1–Cl5_Å": 4.01, "bonded": "Mo to 4 Mo; Cl to 1 Mo (×3); Cl to 2 Mo; N to 5 Mo"}}, "at_the_top": {"bonds_to_the_slab_Å": {"Mo1–Mo(s)": [2.58, 2.92, 3.01, 3.1], "Cl2–Mo(s)": [2.48], "Cl3–Mo(s)": [2.49], "Cl4–Mo(s)": [2.48], "Cl5–Mo(s)": [2.45], "N6–Mo(s)": [2.06, 2.07, 2.15, 2.19, 2.56]}, "own_bonds_Å": {"Mo1–Cl2": 2.45, "Mo1–Cl3": 2.45, "Mo1–Cl4": 2.41, "Mo1–N6": 1.93}, "bader_charge_e": -2.41, "bader_charges_e": {"Mo1": 1.21, "Cl2": -0.56, "Cl3": -0.55, "Cl4": -0.56, "Cl5": -0.61, "N6": -1.34}, "work_function_eV": {"clean": 4.15, "with_it": 4.72}, "d_band_centre_of_the_bonded_atoms_when_clean_eV": -0.33, "largest_move_of_a_slab_atom_Å": 0.38, "wavenumbers_cm-1": "107i 59 73 83 94 131 145 167 178 193 206 248 273 285 308 428 470 696", "structure_Å": "Mo1 0.00 0.00 1.70; Cl2 -1.54 1.77 2.41; Cl3 -1.61 -1.73 2.35; Cl4 1.78 -1.53 2.25; Cl5 2.49 2.08 2.03; N6 -0.08 0.43 -0.18; Mo(s) 1.72 1.67 -0.26; Mo(s) -1.30 -1.33 -0.09; Mo(s) 1.64 -1.45 -0.22; Mo(s) -1.57 1.85 -0.07; Mo(s) 0.28 0.08 -2.18"}}, "run_times": ["a search for a fragment's poses with the learned potential PET-MAD (114 atoms): 1,038 s on 16 vCPUs (AMD EPYC).", "a search for a step's saddles with the learned potential PET-MAD (114 atoms): 848 s on 16 vCPUs (AMD EPYC).", "rev-vdW-DF2 search for a saddle and its ends in our DFT code, with the learned potential PET-MAD choosing the steps, 2 runs (114 atoms): 605 to 3,408 s each on 16 vCPUs (AMD EPYC).", "rev-vdW-DF2 relaxation of a slab in our DFT code (108 atoms): 56 s on 16 vCPUs (AMD EPYC).", "rev-vdW-DF2 single point on a slab in our DFT code, with a search for lower electronic states, 2 runs (108 atoms): 35 to 473 s each on 16 vCPUs (AMD EPYC, Intel Xeon).", "r²SCAN+rVV10 single point on a slab in our DFT code, with a search for lower electronic states, 2 runs (108 to 114 atoms): 182 to 332 s each on 16 vCPUs (AMD EPYC, Intel Xeon).", "optB88-vdW single point on a slab in our DFT code, with a search for lower electronic states, 2 runs (108 to 114 atoms): 144 to 247 s each on 16 vCPUs (Intel Xeon).", "RPBE single point on a slab in our DFT code, with a search for lower electronic states, 2 runs (108 to 114 atoms): 180 to 203 s each on 16 vCPUs (Intel Xeon).", "searches for saddles and their ends with a learned potential, and not DFT (114 atoms): 33 s on one shared H100.", "rev-vdW-DF2 single point on a slab in our DFT code, with a search for lower electronic states (114 atoms): 304 s on 32 vCPUs (AMD EPYC).", "rev-vdW-DF2 force constants of an adsorbate by finite differences in our DFT code (114 atoms): 2,003 s on 16 vCPUs (Intel Xeon)."]}